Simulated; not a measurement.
{"compound": "Fe(C13H19)2", "formula": "C26H38Fe", "g_per_mol": 406.4, "ligands_with_charges_guessed_from_their_bond_lengths": {"C13H19": "C=C(C)[CH-]C1=CCC2CC1C2(C)C, bound by 5 C"}, "crystal": "The start is a measured structure (at 100 K, Fecker et al., 2013, doi:10.1021/om301189g; COD 4080018). As it's used here, it's in P2_1 and is made of molecules, with 2 C26H38Fe in a primitive cell.", "method": "Plane-wave PAW DFT in VASP 6.6.1, at 520 eV, without spin–orbit coupling. rev-vdW-DF2 relaxed the crystal, with its cell and in its starting symmetry unless a mode at Γ proved clearly unstable, and the free molecule. r²SCAN-D4, r²SCAN+rVV10 and, in all but the dearest crystals, PBE0-D4 are single points on those structures. The compound is taken to stay this crystal and to evaporate whole: melting, other crystal forms, the loss of a ligand and decomposition weren't calculated, so a value doesn't show that it can be sublimed. Each molecule is in a cube that keeps it over 9 Å from its images, with a dipole correction. The crystal's k-mesh is 2×2×2 for its energies, in a primitive cell of 8.7×11.5×11.5 Å, and repeats over at least 10.5 Å for its relaxation. PBE0's exact exchange is cut off at 7 Å in both phases. No larger or smaller molecule was tried in the vapour. Its vibrations weren't calculated, so it has no vapour pressure, and the crystal's stability is untested.", "known_errors": ["In a check against measurements, rev-vdW-DF2 met our marks for enthalpies and temperatures, but missed our mark for changes between like compounds. They're mostly halides, carbonyls, cyclopentadienyls and β-diketonates, with no amide or alkoxide. Some vibrations, single points and gases' shapes were redone after its first scores.", "On 69 measured crystals the enthalpy's mean error was 13% in rev-vdW-DF2, 13% in r²SCAN-D4, 19% in r²SCAN+rVV10 and 11% in PBE0-D4, with biases of +8%, +3%, +17% and +3%. Part of that is the measurements', as two of one compound differ by 13% on average, in the 39 that have several. In rev-vdW-DF2 the change between 92 like pairs was off by 14 kJ/mol (81% of its mean size), with the right sign in 40 of the 53 changes of 10 kJ/mol or more.", "On 29, the kelvins at which a measured pressure is reached were off by 8%, 12%, 8% and 12%, in that order of methods, and the pressures by a mean 1.0, 1.6, 1.0 and 1.7 powers of ten. For the 16 metal-organics, hypothetical packings included, log10 of the calculated pressure over the measured one averaged +1.2, +1.9, +0.1 and +2.4, and 9 M(acac)3's entropies of sublimation were 12 to 20% too high, which r²SCAN+rVV10's high enthalpies offset.", "Hypothetical packings were off by 24% in 25 enthalpies and 15% in 6 temperatures, in rev-vdW-DF2. The worst temperature, ZrBr4's, was off by -44%.", "A second DFT program, our DFT code, repeated 44 early crystals' static energies on the same structures. It differed by a mean 1.5% in r²SCAN+rVV10, but was always lower in rev-vdW-DF2: by 4 to 7% for compounds with carbon, and by up to 18% for halides.", "In small crystals, 680 eV (six tested) or finer grids (five) moved the static energies by 0.6% at most. Another 3 Å on the least vacuum and the mesh's least repeat (eleven) moved them by up to 0.3%, or 2% in SbI3. A larger cell for the vibrations moved six crystals' entropies by up to 1.6%, and their lowest optical modes by up to 7%, but in 39 whose first cell had forces of over 0.04 eV/Å it moved the entropy by up to 6%, and in 17 of those a low mode by 10 to 58%. ", "For a random 30 early molecules of over 35 atoms, a longer search of the gas's shapes, from another seed, gained at most 0.6 kJ/mol (0.3% of the static energy). "], "spin": {"net_unpaired_electrons": "0", "about": "No other spin of the crystal's own molecule was calculated."}, "sublimation": [{"change": "Fe(C13H19)2, crystal → Fe(C13H19)2, gas", "static_energy_kJ_per_mol": {"rev-vdW-DF2": 131.7, "r²SCAN-D4": 113.3, "r²SCAN+rVV10": 135.6, "PBE0-D4": 107.2, "range": "28.4 kJ/mol, 23% of their mean size"}, "enthalpy_at_298_K_kJ_per_mol_guessed_as_2RT_less": {"rev-vdW-DF2": 126.8, "r²SCAN-D4": 108.3, "r²SCAN+rVV10": 130.7, "PBE0-D4": 102.2, "range": "28.5 kJ/mol, 24% of their mean size"}}], "parts_of_the_first_static_energy_kJ_per_mol": {"parting_the_rigid_molecules_in_rev-vdW-DF2": 135.9, "their_relaxing_in_the_gas_in_rev-vdW-DF2": -4.2, "the_D4_term_of_r²SCAN-D4": 85.9, "the_D4_term_of_PBE0-D4": 130.6}, "in_rev-vdW-DF2": {"mean_bonds_Å": {"measured": {"Fe–C": 2.117}, "relaxed_crystal": {"Fe–C": 2.097}, "gas": {"Fe–C": 2.098}}, "crystal": {"density_g_per_cm3": 1.258, "short_contacts_between_molecules_Å": {"H···H": 1.99, "C···H": 2.68, "C···C": 3.58}, "space_group": "P2_1", "hall_symbol": "P 2yb", "cell_Å_and_degrees": [8.734, 11.481, 11.494, 90.0, 111.368, 90.0], "fractional_sites": "Fe 0.3011 0.0983 0.6480; C 0.7460 0.1765 0.1582; C 0.7167 0.9859 0.0505; C 0.2127 0.0336 0.1267; C 0.2740 0.2266 0.2306; C 0.0108 0.9384 0.6708; C 0.9811 0.2293 0.6505; C 0.6006 0.2652 0.9093; C 0.3427 0.9468 0.3769; C 0.7146 0.1095 0.8158; C 0.5274 0.1141 0.4603; C 0.7478 0.1816 0.9350; C 0.4455 0.0404 0.3422; C 0.5107 0.1619 0.9445; C 0.2050 0.0409 0.3482; C 0.6874 0.1166 0.0306; C 0.2800 0.0954 0.2534; C 0.2733 0.9162 0.6255; C 0.2735 0.2782 0.6738; C 0.5465 0.0499 0.7713; C 0.4033 0.1619 0.5140; C 0.2794 0.0318 0.8078; C 0.1060 0.1565 0.4959; C 0.1917 0.9611 0.7025; C 0.1221 0.2233 0.6045; C 0.4426 0.0757 0.8381; C 0.2376 0.1254 0.4557; H 0.6838 0.1386 0.2176; H 0.7226 0.2707 0.1528; H 0.8795 0.1631 0.2069; H 0.8470 0.9686 0.1076; H 0.6420 0.9510 0.1019; H 0.6855 0.9362 0.9631; H 0.0912 0.0694 0.0695; H 0.2959 0.0474 0.0751; H 0.1985 0.9390 0.1341; H 0.3523 0.2487 0.1768; H 0.3167 0.2780 0.3173; H 0.1477 0.2551 0.1746; H 0.9941 0.8494 0.7006; H 0.9427 0.9416 0.5690; H 0.9544 0.9996 0.7169; H 0.8830 0.1666 0.6033; H 0.9272 0.3173 0.6344; H 0.0243 0.2141 0.7521; H 0.5460 0.2988 0.8138; H 0.6242 0.3373 0.9764; H 0.3938 0.9140 0.4731; H 0.3067 0.8733 0.3112; H 0.7282 0.1660 0.7422; H 0.8091 0.0407 0.8330; H 0.5932 0.1888 0.4394; H 0.6227 0.0604 0.5299; H 0.8738 0.2178 0.9707; H 0.5345 0.0131 0.2996; H 0.4219 0.1821 0.9896; H 0.0757 0.0119 0.3102; H 0.1912 0.8783 0.5375; H 0.3897 0.8692 0.6654; H 0.3378 0.3330 0.6284; H 0.2815 0.3115 0.7651; H 0.5502 0.9636 0.7340; H 0.4338 0.2495 0.5506; H 0.2087 0.0700 0.8600; H 0.9888 0.1113 0.4489"}, "gas": {"Fe(C13H19)2": {"search": "The learned potential OrbMol-v2 relaxed 24 shaken starts, with any groups turned, and no other isomer tried. DFT relaxed the shape that it has in the crystal's start, and the potential's lowest. They ended within 0.3 kJ/mol.", "ligand_atoms_at_bonding_distance": "Fe has 10 C", "dipole_D": 0.34, "structure_Å": "Fe 0.263 0.204 -0.574; C 3.255 2.691 3.725; C 1.004 3.464 3.035; C -4.132 -3.372 -1.808; C -1.925 -4.180 -1.020; C 0.277 2.359 -2.976; C 2.423 -0.262 -2.926; C 2.492 0.291 2.356; C -3.254 -0.882 -0.690; C 0.083 0.568 2.826; C -1.855 -1.944 1.047; C 1.485 0.863 3.377; C -3.123 -2.135 0.204; C 2.316 1.627 1.578; C -2.275 -1.595 -1.667; C 1.981 2.295 2.976; C -2.840 -2.963 -1.098; C -1.277 1.532 -1.136; C 2.028 -0.949 -0.505; C -0.095 1.060 1.388; C -0.628 -1.621 0.192; C 1.067 2.097 -0.590; C 0.182 -1.127 -2.141; C 0.003 2.004 -1.535; C 1.537 -0.808 -1.832; C 1.041 1.621 0.757; C -0.839 -1.465 -1.199; H 3.705 3.587 3.266; H 4.018 1.901 3.734; H 3.018 2.939 4.773; H 0.779 3.713 4.086; H 1.449 4.362 2.573; H 0.054 3.263 2.523; H -3.909 -3.745 -2.822; H -4.627 -4.189 -1.256; H -4.855 -2.550 -1.906; H -2.431 -4.995 -0.475; H -0.972 -3.975 -0.517; H -1.696 -4.554 -2.033; H -0.104 3.375 -3.177; H -0.254 1.677 -3.659; H 1.348 2.346 -3.223; H 1.854 0.140 -3.775; H 3.070 -1.073 -3.305; H 3.090 0.524 -2.539; H 2.185 -0.624 1.838; H 3.508 0.168 2.753; H -2.912 0.060 -0.250; H -4.253 -0.746 -1.123; H -0.113 -0.516 2.913; H -0.684 1.064 3.450; H -1.635 -2.864 1.619; H -2.044 -1.159 1.802; H 1.574 0.577 4.439; H -3.982 -2.446 0.823; H 3.174 2.025 1.011; H -2.379 -1.407 -2.749; H -1.956 1.283 -1.961; H -1.798 1.966 -0.279; H 1.904 -1.884 0.047; H 2.999 -0.473 -0.319; H -1.090 1.453 1.205; H 0.276 -2.084 0.574; H 2.052 2.391 -0.973; H -0.160 -0.922 -3.162"}}}, "run_times": ["r²SCAN single point on a molecule, to choose its spin, in VASP (65 atoms): 110 s on 16 vCPUs (AMD EPYC).", "rev-vdW-DF2 relaxation of a crystal and its cell in VASP (130 atoms): 686 s on 16 vCPUs (AMD EPYC).", "single points on a crystal, up to r²SCAN+rVV10, in VASP (130 atoms): 722 s on 16 vCPUs (AMD EPYC).", "single points on a crystal, up to PBE0, in VASP (130 atoms): 5,563 s on 32 vCPUs (AMD EPYC).", "rev-vdW-DF2 single point on a molecule in its crystal's shape, in VASP (65 atoms): 215 s on 16 vCPUs (Intel Xeon).", "a search of a molecule's shapes, with the learned potential OrbMol-v2 (65 atoms): 243 s on 8 vCPUs (AMD EPYC).", "rev-vdW-DF2 relaxation of a molecule in VASP, 2 runs (65 atoms): 1,588 to 1,590 s each on 16 vCPUs (Intel Xeon).", "single points on a molecule, up to r²SCAN+rVV10, in VASP (65 atoms): 777 s on 16 vCPUs (AMD EPYC).", "single points on a molecule, up to PBE0, in VASP (65 atoms): 708 s on 16 vCPUs (AMD EPYC)."]}